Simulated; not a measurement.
{"formula": "SrZrSi2O7", "space_group": "P2_1/c", "property": "refractive index and optical absorption", "method": {"name": "r²SCAN by independent particles, moved to HSE06's gap, without excitons, local fields, phonons or spin–orbit coupling", "program": "dft", "known_error": "In our tests on 54 crystals with direct gaps over 1.2 eV, it missed the refractive index measured below the gap by 3% on average, while Abbe numbers were about a quarter too high, and absorption near the edge was often only half the measured."}, "notes": ["The onsets share the error of HSE06's gap. In our tests on 19 crystals other than halides to which it gave over 6 eV, HSE06 missed the measured gap, mostly an edge of absorption, by 0.65 eV on average, and was usually too narrow.", "Coordinates of k are in the reciprocal axes of the conventional cell.", "The remaining notes are on the crystal's structure and ground state.", "The gap in r²SCAN is typically 20 to 30% too narrow, by our tests."], "values": {"refractive_index_at_long_wavelengths": 1.71, "electronic_permittivity": 2.94, "refractive_index_at_589_nm": 1.73, "birefringence_at_long_wavelengths": 0.008, "birefringence_at_589_nm": 0.008, "abbe_number": 56, "onset_of_direct_absorption_at_1_per_μm_eV": 6.82, "onset_above_band_gap_eV": 0.09, "onset_of_direct_absorption_at_10_per_μm_eV": 7.01, "direct_absorption_at_589_nm_per_μm": 0, "efficiency_of_an_ideal_solar_cell_0.5_μm_thick_by_direct_absorption_percent": 0.0}, "structure": {"cell": {"a": 7.782, "b": 8.085, "c": 10.087, "beta": 111.87}, "sites": [["Sr", "4e", 0.2168, 0.0181, 0.2052], ["Zr", "4e", 0.2437, 0.0112, 0.7543], ["Si", "4e", 0.1754, 0.7139, 0.9599], ["Si", "4e", 0.4353, 0.2477, 0.5421], ["O", "4e", 0.0251, 0.5921, 0.8498], ["O", "4e", 0.1317, 0.5944, 0.406], ["O", "4e", 0.196, 0.7053, 0.1251], ["O", "4e", 0.3103, 0.2301, 0.8752], ["O", "4e", 0.3285, 0.1345, 0.6176], ["O", "4e", 0.3678, 0.6553, 0.9384], ["O", "4e", 0.4884, 0.079, 0.1296]], "relaxed_in": "r²SCAN", "starting_structure": "a measured one from the Crystallography Open Database"}, "ground_state": {"method": "r²SCAN", "program": "dft", "energy_above_hull_meV_per_atom": 9, "magnetic_order": "none"}, "notes_on_the_results": {"notes": ["Every transition is moved up by 1.21 eV, which makes the least direct gap 6.74 eV, as in HSE06. That is also its band gap, to within 0.02 eV.", "The transition across r²SCAN's least direct gap, at the zone-boundary point k = (0.5, 0, 0), is weak: its Kane energy 2|p|²/m is 0.17 eV, as a mean over polarisations. The first transition at that point whose mean Kane energy is 1 eV or more lies 0.48 eV higher.", "Some polarisation reaches 1 per μm at 6.74 eV, and at 6.93 eV all of them do, a spread of 0.18 eV. The first polarisation lies along b and the last nearly perpendicular to the bc plane, 90° apart.", "Up to 14 eV, the mean ε₂, smoothed, has peaks of 3.0 at 7.6 eV and 3.4 at 11.6 eV."]}, "run_times": {"this_property": ["HSE06 single point with band energies (44 atoms, 12 k-points, bands at 3 k-points): 59 s on 16 vCPUs (AMD EPYC).", "r²SCAN single point with independent-particle optics, 2 runs (44 atoms, 30 k-points): 20 s (1 k-point for the optics, 128 empty bands) and 12 min (176 empty bands) on 16 vCPUs (AMD EPYC).", "Together these used 3.5 vCPU-hours."]}}